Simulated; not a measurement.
{"formula": "MnSn3Te4", "space_group": "Cmmm", "property": "lattice thermal conductivity", "of": {"temperature_K": 600}, "method": {"name": "the phonons' Boltzmann equation with three-phonon, four-phonon and isotope scattering but none by electrons or spins, and wave-like tunnelling between branches, on forces from r²SCAN+rVV10", "program": "The DFT code, phono3py 4.13 and FourPhonon 1.3, with our own scripts for the force constants", "known_error": "In our tests near 300 K, some in PBEsol, crystals that were too anharmonic for this method or had imaginary modes came out at 0.3 to 4 times the measured value."}, "notes": ["The crystal is taken as perfectly ordered, and any mixing of its elements on one kind of site, as in a solid solution, would usually lower the conductivity, and greatly if their masses differ widely.", "An element's sites are numbered in the order in which the structure lists them.", "The supercells' electrons are smeared by 0.2 eV, which weakens any anomaly that comes from the Fermi surface.", "Wavevectors q are in the reciprocal axes of the conventional cell. After ≡ comes the shortest equivalent one.", "The values leave out spin–orbit coupling.", "The remaining notes are on the crystal's structure and ground state.", "r²SCAN+rVV10 can give a metal moments that are too large, or that the real one lacks, and can choose the wrong order."], "caution": "Some of these results are doubtful; see the notes after them.", "structure": {"cell": {"a": 8.782, "b": 12.381, "c": 4.392}, "sites": [["Mn", "2a", 0, 0, 0], ["Sn", "2b", 0.5, 0, 0], ["Sn", "4f", 0.25, 0.25, 0.5], ["Te", "4h", 0.2316, 0, 0.5], ["Te", "4i", 0, 0.239, 0]], "relaxed_in": "r²SCAN+rVV10", "starting_structure": "a calculated one from the Alexandria database"}, "values": {"conductivity_W_per_m_K": null}, "ground_state": {"method": "r²SCAN+rVV10", "program": "dft", "energy_above_hull_meV_per_atom": 37, "magnetic_order": "antiferromagnetic"}, "notes_on_the_results": {"notes": ["The conductivity isn't settled, since in displacements as large as thermal motion's at 600 K the cubic forces are 37.2% of the harmonic ones, and we trust force constants of the lattice at rest only up to 30%. The fitted force constants give no imaginary phonon.", "Its phonons' widths are on average 23.3% of their frequencies, counting none as over 100%, where we trust this perturbation theory only up to 8%. Without four-phonon scattering, whose calculated rates are unsure once they are so high, the mean width would be 9.9%. The solution itself came to 0.73 W/(m K), as a mean over directions. That and the figures below may be far off, and count as no values. In our tests, crystals that were too anharmonic mostly came out at 0.4 to 0.9 times their measured conductivities, but CuI at 4 times. The force constants were fitted to the forces in 68 randomly displaced supercells, without the long-range forces of Born charges, which need a gap.", "By direction, the solution came to 0.77 W/(m K) along a, 0.68 along b and 0.73 along c.", "The forces are those of the antiferromagnetic state that was calculated, at 0 K. Its spins then have less symmetry than the crystal, so the fit averages the force constants over their domains, and misses the harmonic forces by 2.9%. Heat that the spins carry is left out, and so is their scattering of phonons. That scattering would lower the lattice's part, above all where the spins are disordered. In r²SCAN+rVV10 the crystal has no gap, or one of under 0.1 eV. Heat that electrons carry, which is most of a good metal's, is left out, and so is their scattering of phonons. In our test, InAs, InSb and black phosphorus, whose calculated gaps are under 0.1 eV, came within 13% of their measured conductivities. Cu, TiC and θ-TaN came within 15% of the lattice's part in published calculations that have that scattering, but W was 4 times as high. Al was about 2 to 3.5 times as high as published even without it. TiN, HfN, TaC and NbC, which were checked for their high values, were 4 to 9 times as high as published lattice parts.", "The heat capacity is 1.38 MJ/(m³ K). In displacements as large as classical thermal motion's, the cubic forces are 37% of the harmonic ones. The strongest bonds set that figure, which says little of a loosely held atom. Over all the modes, most of which carry little heat, the phonons' widths are on average 23.3% of their frequencies, and would be 9.9% without four-phonon scattering. Four-phonon collisions make 31% of the scattering of those that carry the heat.", "Half of the heat is carried by phonons below 34 cm⁻¹, and nine tenths below 92, in a spectrum that reaches 148. Half is carried by free paths of over 4.4 nm, in modes that hold 1.9% of the heat capacity. Half is carried by phonons that are faster than 1.5 km/s, and half by those that live longer than 2.0 ps. These medians follow whichever modes still carry the heat, so more scattering can raise them.", "By frequency, in steps of 20 cm⁻¹ from zero, the shares of the heat are 24, 36, 13, 10, 10 and 5%, with 3% above 120. By branch, counted from the lowest at each wavevector, the first 6 carry 39, 21, 9, 2, 2 and 1%, and the other 18 together 27%.", "These are the 8 modes with the largest shares of the heat on this mesh of 1,530 wavevectors, each with its number of equivalent wavevectors, its frequency, speed and lifetime, and their joint share: branch 1 at q = (1/9, 0, 0), ×2, 7 cm⁻¹, 1.6 km/s, 95 ps, 2.0%; branch 2 at q = (0, 1/5, 0), ×2, 9 cm⁻¹, 1.6 km/s, 66 ps, 2.0%; branch 1 at q = (1/9, 1/5, 1/17), ×8, 13 cm⁻¹, 1.5 km/s, 29 ps, 2.0%; branch 1 at q = (1/9, 0, 1/17), ×4, 10 cm⁻¹, 1.5 km/s, 52 ps, 2.0%; branch 1 at q = (0, 0, 1/17), ×2, 7 cm⁻¹, 1.6 km/s, 85 ps, 1.9%; branch 1 at q = (0, 1/5, 0), ×2, 9 cm⁻¹, 1.6 km/s, 64 ps, 1.9%; branch 2 at q = (1/9, 0, 1/17), ×4, 10 cm⁻¹, 1.5 km/s, 43 ps, 1.5%; branch 1 at q = (2/9, 0, 1/17), ×4, 15 cm⁻¹, 1.5 km/s, 31 ps, 0.9%. The modes nearest Γ also stand for the longer waves that the mesh misses, so their shares, and those of the lowest frequencies, depend on the mesh. The four-phonon rates are sampled at random, so the lifetime and share of a mode that is scattered mostly that way can be far off.", "It would be 44% higher without four-phonon scattering, the same with one isotope of each element, and the same by relaxation times, which treat every collision as resisting the flow. Tunnelling between modes gives 43% of it, or 0.32 W/(m K), which is left out of the shares of the heat above. Our own correction for the longest sound waves, which phono3py's mesh samples poorly, gives 5% of the conductivity. In grains of 100 nm, whose walls scatter every phonon, it is 0.68 W/(m K), or 93% as much. That includes 0.32 W/(m K) of tunnelling, which was calculated again with the walls' scattering added to the modes' widths. Of the heat in those grains, tunnelling aside, half is carried below 38 cm⁻¹ and nine tenths below 96, and the lowest three branches carry 64%. With tunnelling, the conductivity within such a grain is 0.72 W/(m K) along a, 0.63 along b and 0.68 along c. Tunnelling isn't calculated again for the mean values without four-phonon scattering and with one isotope of each element, but is held at 0.32 W/(m K).", "By the fitted force constants, the lowest optical mode at Γ is 39 cm⁻¹, moving the atoms mostly along c, with 68% of its kinetic energy on Sn (36% on Sn2 and 32% on Sn1) and 24% on Te (14% on Te1); and the lowest mode of the waves that double the cell, at the zone-boundary point q = (1, 0, 0) ≡ (0, 1, 0), is 31 cm⁻¹, moving the atoms mostly along a, with 57% of its kinetic energy on Sn (57% on Sn2) and 43% on Te (41% on Te2). Under 40 cm⁻¹ the fit can be off by tens of cm⁻¹, and can hide a weak instability. A mode can be low because its atoms are heavy, so these shares needn't show which atom is held most loosely.", "At 600 K its phonons are strongly damped. Heat then also shifts their frequencies, which is left out, and can change the value by a third or more.", "Its harmonic spectrum, by frozen waves, leaves it unsettled whether any mode is imaginary.", "The remaining notes are on the crystal's structure and ground state.", "The ground state's bands, in r²SCAN+rVV10, touch or overlap only slightly, and that functional can close a real gap."]}, "run_times": {"this_property": ["Drawing of randomly displaced supercells: 2 s on 4 vCPUs (AMD EPYC).", "r²SCAN+rVV10 single point, 72 runs (spin-polarised): from 35 s (48 atoms, 18 k-points) to 7.8 min (80 atoms, 12 k-points) on 16 vCPUs, summing to 2.7 h.", "phono3py and FourPhonon, phonon Boltzmann transport with three-phonon scattering and randomly sampled four-phonon processes, after a fit of force constants to given forces (8 atoms, 1,530 three-phonon q-points): 4.5 min on 16 vCPUs (AMD EPYC).", "Together these used 44 vCPU-hours."]}}